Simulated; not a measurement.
{"formula": "BaPt3Si", "space_group": "P4mm", "property": "optical response and colour of a metal", "method": {"name": "r²SCAN", "program": "dft", "known_error": "In our tests on 21 metals, its reflectance near 633 nm missed the measured one by 4 percentage points in the median, but by 19 to 28 in copper, TiN and AuAl₂, and in an earlier test by 38 in VN."}, "notes": ["The spectrum is that of independent particles, without local fields or spin–orbit coupling. The free electrons' damping isn't calculated, but taken as 0.1 eV. The transitions between bands are smeared by 0.1 eV, and their lifetimes, which would smooth peaks and dips, are left out.", "A reflectance is a flat surface's at normal incidence, and the colour is that of its mirror reflection in daylight. They and ε are means over polarisations. The film is free-standing and has that mean ε, and the sunlight is AM1.5G. The sphere is far smaller than the wavelength, and a value for a range is a mean over photon energy.", "The lowest plasmon is taken as the first energy at which ε₁ rises through zero with an ε₂ under 2, or under 5 if that zero is sharp. The strongest peak of energy loss can lie far higher. Over 8 eV ε₁ often grazes zero, so the plasmon can be many eV wide, and another zero could have counted. Its energy hasn't been tested against measurement."], "structure": {"cell": {"a": 4.25, "c": 5.462}, "sites": [["Ba", "1a", 0, 0, 0], ["Pt", "1b", 0.5, 0.5, 0.1309], ["Pt", "2c", 0.5, 0, 0.493], ["Si", "1b", 0.5, 0.5, 0.7005]], "relaxed_in": "r²SCAN", "starting_structure": "a calculated one, made by putting other elements into a structure from the Materials Project or the Crystallography Open Database and relaxing it with the learned potential PET-OMat"}, "values": {"unscreened_plasma_energy_of_free_electrons_eV": 3.37, "least_unscreened_plasma_energy_over_polarisations_eV": 3.26, "polarisation_of_plasmon_and_onset": "none, as they are those of the mean ε", "lowest_plasmon_eV": 22.72, "interband_onset_eV": null, "reflectance_percent": {"450 nm": 48, "550 nm": 51, "633 nm": 54, "650 nm": 54}, "permittivity_at_633_nm": {"ε1": -0.51, "ε2": 20}, "interband_ε2": {"0.5 eV": 13, "0.75 eV": 29, "1 eV": 39, "1.25 eV": 39, "1.5 eV": 35, "2 eV": 20, "3 eV": 13, "5 eV": 5.1}, "plasmonic_quality_−ε1/ε2_at_633_nm": 0.03, "colour_CIELAB": {"L*": 78, "a*": -1, "b*": 3, "C*": 3}, "sunlight_absorbed_by_an_opaque_piece_percent": 44, "daylight_through_a_10_nm_film_percent": 24, "width_of_hyperbolic_range_eV": 0.0, "absorption_of_a_small_sphere_in_water_um2_per_um3": {"400 to 700 nm": 16, "700 to 1350 nm": 4.2}, "mean_interband_ε2_from_800_to_2500_nm": 33}, "ground_state": {"method": "r²SCAN", "program": "dft", "energy_above_hull_meV_per_atom": 21, "magnetic_order": "none"}, "notes_on_the_results": {"notes": ["The DFT code found the electrons' ground state again for the spectrum, with its own PAW datasets, at the structure that an earlier build had relaxed. The spectrum's ε₁ includes, at each photon energy, the part from the empty bands above those that are summed, and from the atoms' cores where their datasets allow that.", "The free electrons' plasma energy is 3.37 eV (3.3 across c and 3.6 along c). The mean ε₁ first rises through zero at 0.50 eV, but with an ε₂ of 21 that is too damped to count as a plasmon. The lowest zero that is sharp, or has little loss, is the plasmon at 22.72 eV.", "Up to 8 eV, the mean ε₂ of the transitions between bands has a local peak of 40 at 1.3 eV. It is already over 1 at 0.3 eV, the lowest energy that is looked at, so no onset is given. A clear window, in which it stays under 1 just above the plasmon, is looked for only where the plasmon lies under 5 eV.", "The absorption of a small sphere of it in water has no strong, clear peak between 0.5 and 5 eV, but rises to 93 μm² per μm³ by 5 eV. The sphere's plasmon needs ε₁ near −3.5 and a small ε₂.", "From 2.65 eV to 3.32 eV, ε₁ is negative for one polarisation and positive for another, and that is the widest of several such stretches. But to count as hyperbolic it has to be larger in size than ε₂ in both, and no such range is 0.05 eV wide. Within that stretch it comes nearest at 2.92 eV, where ε is −4.6 + 15i across c and 3.5 + 12i along c.", "ε₁ only grazes zero at the plasmon of 22.72 eV, so a small change in ε₁ would remove that crossing. At energies just above the plasmon it stays under 0.03, and it turns negative again at 22.94 eV. Its widest positive stretch after that is from 23.55 eV to the spectrum's end, at 24.00 eV."]}, "run_times": {"this_property": ["r²SCAN single point with independent-particle optics (5 atoms, 588 k-points, 51 empty bands, k·p interpolation between 294 of the k-points): 31 s on 16 vCPUs (Intel Xeon)."]}}